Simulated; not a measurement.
{"formula": "Nb3Ni3Rh2", "space_group": "Pmmm", "property": "optical response and colour of a metal", "method": {"name": "r²SCAN", "program": "dft", "known_error": "In our tests on 21 metals, its reflectance near 633 nm missed the measured one by 4 percentage points in the median, but by 19 to 28 in copper, TiN and AuAl₂, and in an earlier test by 38 in VN."}, "notes": ["The spectrum is that of independent particles, without local fields or spin–orbit coupling. The free electrons' damping isn't calculated, but taken as 0.1 eV. The transitions between bands are smeared by 0.1 eV, and their lifetimes, which would smooth peaks and dips, are left out.", "A reflectance is a flat surface's at normal incidence, and the colour is that of its mirror reflection in daylight. They and ε are means over polarisations. The film is free-standing and has that mean ε, and the sunlight is AM1.5G. The sphere is far smaller than the wavelength, and a value for a range is a mean over photon energy.", "The lowest plasmon is taken as the first energy at which ε₁ rises through zero with an ε₂ under 2, or under 5 if that zero is sharp. The strongest peak of energy loss can lie far higher. Over 8 eV ε₁ often grazes zero, so the plasmon can be many eV wide, and another zero could have counted. Its energy hasn't been tested against measurement."], "structure": {"cell": {"a": 3.768, "b": 3.786, "c": 7.82}, "sites": [["Nb", "1a", 0, 0, 0], ["Nb", "2s", 0.5, 0, 0.2626], ["Ni", "1c", 0, 0, 0.5], ["Ni", "1f", 0.5, 0.5, 0], ["Ni", "1h", 0.5, 0.5, 0.5], ["Rh", "2r", 0, 0.5, 0.2651]], "relaxed_in": "r²SCAN", "starting_structure": "a calculated one from the Alexandria database"}, "values": {"unscreened_plasma_energy_of_free_electrons_eV": 4.26, "least_unscreened_plasma_energy_over_polarisations_eV": 3.79, "polarisation_of_plasmon_and_onset": "along b", "lowest_plasmon_eV": 9.53, "interband_onset_eV": null, "reflectance_percent": {"450 nm": 63, "550 nm": 64, "633 nm": 64, "650 nm": 64}, "permittivity_at_633_nm": {"ε1": -1.6, "ε2": 37}, "interband_ε2": {"0.5 eV": 53, "0.75 eV": 52, "1 eV": 52, "1.25 eV": 61, "1.5 eV": 51, "2 eV": 36, "3 eV": 21, "5 eV": 11}, "plasmonic_quality_−ε1/ε2_at_633_nm": 0.04, "colour_CIELAB": {"L*": 84, "a*": -1, "b*": 1, "C*": 1}, "sunlight_absorbed_by_an_opaque_piece_percent": 34, "daylight_through_a_10_nm_film_percent": 11, "width_of_hyperbolic_range_eV": 0.0, "absorption_of_a_small_sphere_in_water_um2_per_um3": {"400 to 700 nm": 9.2, "700 to 1350 nm": 2.7}, "mean_interband_ε2_from_800_to_2500_nm": 55}, "ground_state": {"method": "r²SCAN", "program": "dft", "energy_above_hull_meV_per_atom": 75, "magnetic_order": "none"}, "notes_on_the_results": {"notes": ["The free electrons' plasma energy is 4.26 eV (4.2 along a, 4.7 along b and 3.8 along c). The plasmon is given for light polarised along b, where the crystal conducts best. That polarisation's ε₁ first rises through zero at 0.76 eV, but with an ε₂ of 43 that is too damped to count as a plasmon. The lowest zero that is sharp, or has little loss, is the plasmon at 9.53 eV.", "Up to 8 eV, the mean ε₂ of the transitions between bands has a local peak of 64 at 1.2 eV. For light polarised along b, the ε₂ of the transitions between bands is already over 1 at 0.3 eV, the lowest energy that is looked at, so no onset is given. A clear window, in which it stays under 1 just above the plasmon, is looked for only where the plasmon lies under 5 eV.", "At 633 nm, by axis, ε is −0.97 + 41i along a, 7.0 + 30i along b and −11 + 38i along c. Depending on the polarisation, it reflects 65% along a, 57% along b and 69% along c, a contrast of 11 points by the unrounded values.", "The absorption of a small sphere of it in water has no strong, clear peak between 0.5 and 5 eV, but rises to 45 μm² per μm³ by 5 eV. The sphere's plasmon needs ε₁ near −3.5 and a small ε₂.", "From 1.73 eV to 2.29 eV, ε₁ is negative for one polarisation and positive for another, and that is the widest of several such stretches. But to count as hyperbolic it has to be larger in size than ε₂ in both, and no such range is 0.05 eV wide. Within that stretch it comes nearest at 1.96 eV, where ε is −0.98 + 41i along a, 7.0 + 30i along b and −11 + 38i along c."]}, "run_times": {"this_property": ["r²SCAN single point with independent-particle optics (8 atoms, 512 k-points, 141 bands, k·p interpolation between the k-points): 4.4 min on 4 vCPUs (Intel Xeon)."]}}